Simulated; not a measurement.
{"formula": "Y2Ir4Ge3Si", "space_group": "P-4m2", "property": "optical response and colour of a metal", "method": {"name": "r²SCAN", "program": "dft", "known_error": "In our tests on 21 metals, its reflectance near 633 nm missed the measured one by 4 percentage points in the median, but by 19 to 28 in copper, TiN and AuAl₂, and in an earlier test by 38 in VN."}, "notes": ["The spectrum is that of independent particles, without local fields or spin–orbit coupling. The free electrons' damping isn't calculated, but taken as 0.1 eV. The transitions between bands are smeared by 0.1 eV, and their lifetimes, which would smooth peaks and dips, are left out.", "A reflectance is a flat surface's at normal incidence, and the colour is that of its mirror reflection in daylight. They and ε are means over polarisations. The film is free-standing and has that mean ε, and the sunlight is AM1.5G. The sphere is far smaller than the wavelength, and a value for a range is a mean over photon energy.", "The lowest plasmon is taken as the first energy at which ε₁ rises through zero with an ε₂ under 2, or under 5 if that zero is sharp. The strongest peak of energy loss can lie far higher. Over 8 eV ε₁ often grazes zero, so the plasmon can be many eV wide, and another zero could have counted. Its energy hasn't been tested against measurement."], "values": {"unscreened_plasma_energy_of_free_electrons_eV": 3.94, "least_unscreened_plasma_energy_over_polarisations_eV": 2.25, "polarisation_of_plasmon_and_onset": "across c", "lowest_plasmon_eV": 19.1, "interband_onset_eV": null, "reflectance_percent": {"450 nm": 43, "550 nm": 50, "633 nm": 52, "650 nm": 53}, "permittivity_at_633_nm": {"ε1": -0.29, "ε2": 16}, "interband_ε2": {"0.5 eV": 44, "0.75 eV": 31, "1 eV": 45, "1.25 eV": 28, "1.5 eV": 19, "2 eV": 15, "3 eV": 11, "5 eV": 8.3}, "plasmonic_quality_−ε1/ε2_at_633_nm": 0.02, "colour_CIELAB": {"L*": 76, "a*": -1, "b*": 6, "C*": 7}, "sunlight_absorbed_by_an_opaque_piece_percent": 45, "daylight_through_a_10_nm_film_percent": 29, "width_of_hyperbolic_range_eV": 0.0, "absorption_of_a_small_sphere_in_water_um2_per_um3": {"400 to 700 nm": 18, "700 to 1350 nm": 6.2}, "mean_interband_ε2_from_800_to_2500_nm": 33}, "structure": {"cell": {"a": 4.175, "c": 10.013}, "sites": [["Y", "2g", 0, 0.5, 0.2549], ["Ir", "1a", 0, 0, 0], ["Ir", "1b", 0.5, 0.5, 0], ["Ir", "2g", 0, 0.5, 0.6253], ["Ge", "1c", 0.5, 0.5, 0.5], ["Ge", "2g", 0, 0.5, 0.8664], ["Si", "1d", 0, 0, 0.5]], "relaxed_in": "r²SCAN", "starting_structure": "a calculated one from the Alexandria database"}, "ground_state": {"method": "r²SCAN", "program": "dft", "energy_above_hull_meV_per_atom": 29, "magnetic_order": "none"}, "notes_on_the_results": {"notes": ["The free electrons' plasma energy is 3.94 eV (4.6 across c and 2.2 along c). The plasmon is given for light polarised across c, where the crystal conducts best. That polarisation's ε₁ first rises through zero at 1.44 eV, but with an ε₂ of 13 that is too damped to count as a plasmon. The lowest zero that is sharp, or has little loss, is the plasmon at 19.10 eV.", "Up to 8 eV, the mean ε₂ of the transitions between bands has a local peak of 45 at 1.0 eV. For light polarised across c, the ε₂ of the transitions between bands is already over 1 at 0.3 eV, the lowest energy that is looked at, so no onset is given. A clear window, in which it stays under 1 just above the plasmon, is looked for only where the plasmon lies under 5 eV.", "At 633 nm, by axis, ε is 2.9 + 17i across c and −6.6 + 14i along c. Depending on the polarisation, it reflects 48% across c and 59% along c, a contrast of 11 points.", "Between 0.5 and 5 eV, a small sphere of it in water absorbs with its most prominent peak at 1.40 eV, where its cross-section for each volume is 9.3 μm² per μm³ and ε is −2.2 + 13i for the polarisation that absorbs most. By 5 eV that cross-section has risen further, to 47. The sphere's plasmon needs ε₁ near −3.5 and a small ε₂.", "From 1.44 eV to 2.64 eV, ε₁ is negative for one polarisation and positive for another, and that is the widest of several such stretches. But to count as hyperbolic it has to be larger in size than ε₂ in both, and no such range is 0.05 eV wide. Within that stretch it comes nearest at 1.56 eV, where ε is 4.0 + 15i across c and −9.1 + 31i along c."]}, "run_times": {"this_property": ["r²SCAN single point with independent-particle optics (10 atoms, 384 k-points, 192-point k-mesh for the optics, 153 bands, k·p interpolation between the k-points): 95 s on 4 vCPUs (AMD EPYC)."]}}